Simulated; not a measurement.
{"formula": "Mg2AsPO7", "space_group": "Cm", "property": "large polarons", "method": {"name": "r²SCAN, by Fröhlich's model and Feynman's solution of it, from the band masses, the Born charges and the vibrations at Γ", "program": "dft", "known_error": "In our tests on six simple semiconductors and halides, the electrons' coupling lay within 20% of the value that follows from measurements in five (listed by Devreese, arXiv:cond-mat/0004497) and was half of it in CuCl (whose measured phonon we took from memory), and holes, edges of d or f bands and compounds of Pb, Bi or Po weren't tested."}, "notes": ["The remaining notes are on the crystal's structure and ground state.", "The gap in r²SCAN is typically 20 to 30% too narrow, by our tests."], "caution": "Some of these results are doubtful; see the notes after them.", "values": {"electron_frohlich_coupling": null, "electron_polaron_binding_meV": null, "electron_polaron_mass_m_e": null, "hole_frohlich_coupling": null, "hole_polaron_binding_meV": null, "hole_polaron_mass_m_e": null, "mean_longitudinal_polar_phonon_meV": null}, "structure": {"cell": {"a": 6.47, "b": 8.403, "c": 4.658, "beta": 103.44}, "sites": [["Mg", "4b", 0, 0.1895, 0], ["As", "2a", 0.2641, 0, 0.6014], ["P", "2a", 0.7204, 0, 0.4131], ["O", "2a", 0.1172, 0, 0.2572], ["O", "2a", 0.5204, 0, 0.5487], ["O", "2a", 0.8999, 0, 0.6963], ["O", "4b", 0.2201, 0.35, 0.2286], ["O", "4b", 0.2612, 0.1672, 0.7937]], "relaxed_in": "r²SCAN", "starting_structure": "a calculated one from the Open Quantum Materials Database"}, "ground_state": {"method": "r²SCAN", "program": "dft", "energy_above_hull_meV_per_atom": 7, "magnetic_order": "none"}, "notes_on_the_results": {"notes": ["A vibration at Γ is too near zero to tell whether the crystal would distort. It lies at 23i cm⁻¹, and its kinetic energy is 86% O and 13% Mg. The model can't be solved with that vibration. ε∞, which doesn't depend on the vibrations, is 2.80."]}, "run_times": {"this_property": ["r²SCAN DFPT Γ-point phonons, permittivity and Born charges with their ground state (11 atoms, 80 k-points, further k-points of its own for the field's response): 28 s on 16 vCPUs (Intel Xeon).", "r²SCAN single point with band energies, 3 runs (11 atoms, 80 k-points): from 12 s (bands at 1 k-point) to 35 s (bands at 105 k-points) on 4 vCPUs (Intel Xeon), summing to 75 s.", "Together these used 12 vCPU-minutes."]}}